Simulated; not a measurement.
{"formula": "MgGa2O4", "space_group": "Cm", "property": "elastic stiffness", "method": {"name": "r²SCAN, from the stresses under strains of about 1% with the atoms relaxed, at 0 K", "program": "dft", "known_error": "In our tests of r²SCAN on semiconductors and insulators without moments, the bulk modulus was typically 6% from the measured one (167 crystals), and the shear modulus 4%, mostly too high (57)."}, "notes": ["The constants are the independent ones, in Voigt's notation, with x along a and y in the plane of a and b.", "The first three moduli are a polycrystal's, as Hill's means of Reuss's and Voigt's bounds, and they give the sound speeds and the Debye temperature. The hydrostatic bulk modulus is a single crystal's, in the limit of zero pressure. The minimum conductivity is Cahill's estimate of what vibrations alone would carry in the same solid fully disordered, at high temperature, and isn't the crystal's.", "An elastically stable crystal can still have unstable vibrations.", "The remaining notes are on the crystal's structure and ground state.", "The gap in r²SCAN is typically 20 to 30% too narrow, by our tests."], "caution": "The crystal's structure or ground state is in some doubt; see the notes after the results.", "values": {"bulk_modulus_GPa": 191, "shear_modulus_GPa": 95.0, "young_modulus_GPa": 244, "poisson_ratio": 0.29, "elastically_stable": true, "elastic_constants_GPa": {"C11": 329, "C12": 127, "C13": 108, "C22": 346, "C23": 109, "C33": 358, "C44": 85.2, "C55": 82.0, "C66": 106, "C15": -25.6, "C25": 30.9, "C35": 3.8, "C46": 31.5}, "density_g_per_cm3": 5.31, "hydrostatic_bulk_modulus_GPa": 191, "bulk_modulus_bounds_GPa": [191, 191], "shear_modulus_bounds_GPa": [89.5, 100], "universal_anisotropy_index": 0.61, "bulk_over_shear_modulus": 2.01, "young_moduli_along_x_y_z_GPa": [251, 264, 307], "linear_compressibilities_along_x_y_z_per_TPa": [1.8, 1.7, 1.74], "longitudinal_sound_speed_km_per_s": 7.73, "transverse_sound_speed_km_per_s": 4.23, "mean_sound_speed_km_per_s": 4.72, "debye_temperature_K": 648, "minimum_lattice_thermal_conductivity_W_per_m_K": 1.9}, "measured": ["Measured on MgGa2O4 (spinel, Fd-3m): bulk modulus 192 GPa (single crystal, 298 K, calculated from measured stiffnesses).", "Measured on MgGa2O4 (spinel, Fd-3m): bulk modulus 192 GPa (single crystal, 298 K, derived from measured elastic stiffnesses).", "Measured on MgGa2O4 (spinel, Fd-3m): density 5.317 g/cm³ (single crystal, X-ray density).", "Measured on MgGa2O4 (spinel, Fd-3m): density 5.298 g/cm³ (X-ray density)."], "structure": {"cell": {"a": 10.126, "b": 5.892, "c": 19.389, "beta": 99.95}, "sites": [["Mg", "2a", 0, 0, 0], ["Mg", "2a", 0.0271, 0, 0.5907], ["Mg", "2a", 0.1508, 0, 0.4664], ["Mg", "2a", 0.2497, 0, 0.7463], ["Mg", "2a", 0.2758, 0, 0.3418], ["Mg", "2a", 0.4001, 0, 0.2169], ["Mg", "2a", 0.5268, 0, 0.0931], ["Mg", "2a", 0.7783, 0, 0.8422], ["Ga", "2a", 0.0495, 0, 0.1835], ["Ga", "2a", 0.3009, 0, 0.9371], ["Ga", "2a", 0.5017, 0, 0.4983], ["Ga", "2a", 0.5516, 0, 0.6868], ["Ga", "2a", 0.6517, 0, 0.9706], ["Ga", "2a", 0.7518, 0, 0.2516], ["Ga", "2a", 0.8002, 0, 0.433], ["Ga", "2a", 0.9022, 0, 0.7199], ["Ga", "4b", 0.0238, 0.244, 0.8421], ["Ga", "4b", 0.0258, 0.2501, 0.3416], ["Ga", "4b", 0.2751, 0.2472, 0.5904], ["Ga", "4b", 0.2747, 0.2528, 0.093], ["O", "2a", 0.0791, 0, 0.7817], ["O", "2a", 0.0852, 0, 0.2834], ["O", "2a", 0.2159, 0, 0.1511], ["O", "2a", 0.2174, 0, 0.6434], ["O", "2a", 0.3359, 0, 0.0346], ["O", "2a", 0.3372, 0, 0.5315], ["O", "2a", 0.4664, 0, 0.3998], ["O", "2a", 0.4697, 0, 0.9034], ["O", "2a", 0.5843, 0, 0.2834], ["O", "2a", 0.586, 0, 0.7851], ["O", "2a", 0.7162, 0, 0.1538], ["O", "2a", 0.7208, 0, 0.6533], ["O", "2a", 0.8268, 0, 0.0335], ["O", "2a", 0.8352, 0, 0.5338], ["O", "2a", 0.9672, 0, 0.4013], ["O", "2a", 0.9674, 0, 0.8978], ["O", "4b", 0.0969, 0.2435, 0.5315], ["O", "4b", 0.102, 0.2707, 0.0325], ["O", "4b", 0.204, 0.2414, 0.4015], ["O", "4b", 0.2045, 0.2635, 0.904], ["O", "4b", 0.348, 0.2409, 0.2832], ["O", "4b", 0.351, 0.2681, 0.7807], ["O", "4b", 0.4534, 0.2419, 0.1516], ["O", "4b", 0.4552, 0.2638, 0.6536]], "relaxed_in": "r²SCAN", "starting_structure": "a calculated one from the Materials Project"}, "ground_state": {"method": "r²SCAN", "program": "dft", "energy_above_hull_meV_per_atom": 17, "magnetic_order": "none"}, "notes_on_the_results": {"notes": ["The remaining notes are on the crystal's structure and ground state.", "The crystal lies 17 meV per atom above another structure of this formula, one from OQMD in space group P4_122."]}, "run_times": {"this_property": ["r²SCAN relaxation in a fixed cell for the elastic constants, 9 runs (56 atoms, 36 k-points): from 75 s (3 steps) to 2.7 min (5 steps) on 16 vCPUs (Intel Xeon), summing to 18 min."]}}